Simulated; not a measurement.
{"formula": "AgAu6", "space_group": "P4/mmm", "property": "electric field gradients and quadrupole couplings", "method": {"name": "r²SCAN", "program": "dft", "known_error": "These runs use's own PAW data, which differ from the ground state's."}, "notes": ["The gradients are for atoms at rest. Vzz is the tensor's principal value of largest size. A coupling is the size of eQVzz/h, for the isotope's tabulated quadrupole moment Q (Stone, IAEA, INDC(NDS)-0833, 2021). A site's number counts its element's sites in the structure's order.", "Spin–orbit coupling is left out, which can move the gradients at and beside Au. In our tests it moved some heavy elements' by next to nothing, and Bi's in Bi₂Se₃ by over half."], "caution": "Some of these results are doubtful; see the notes after them.", "structure": {"cell": {"a": 4.02, "c": 8.147}, "sites": [["Ag", "1a", 0, 0, 0], ["Au", "1b", 0, 0, 0.5], ["Au", "1c", 0.5, 0.5, 0], ["Au", "4i", 0, 0.5, 0.2626]], "relaxed_in": "r²SCAN", "starting_structure": "a calculated one from the Alexandria database"}, "values": {"sites": {"Ag": {"Vzz_1e21_V_per_m2": -0.62, "asymmetry": 0.0}, "Au1": {"Vzz_1e21_V_per_m2": -14.8, "asymmetry": 0.0, "Vzz_axis": "along c", "isotope": "197Au", "quadrupole_coupling_size_MHz": 195, "highest_NQR_line_MHz": 97.7}, "Au2": {"Vzz_1e21_V_per_m2": -5.01, "asymmetry": 0.0, "Vzz_axis": "along c", "isotope": "197Au", "quadrupole_coupling_size_MHz": 66.3, "highest_NQR_line_MHz": 33.1}, "Au3": {"Vzz_1e21_V_per_m2": -8.58, "asymmetry": 0.5, "Vzz_axis": "at right angles to c", "isotope": "197Au", "quadrupole_coupling_size_MHz": 114, "highest_NQR_line_MHz": 59.1}}}, "ground_state": {"method": "r²SCAN", "program": "dft", "energy_above_hull_meV_per_atom": 56, "magnetic_order": "none"}, "notes_on_the_results": {"notes": ["By Löwdin's projections in the DFT code, Au1's d orbitals hold 9.76 electrons, and dxy + dx²−y² − (dxz + dyz)/2 − dz² is +0.04, with z along the axis of Vzz; Au2's d orbitals hold 9.82 electrons, and dxy + dx²−y² − (dxz + dyz)/2 − dz² is +0.01, with z along the axis of Vzz; Au3's d orbitals hold 9.77 electrons, and dxy + dx²−y² − (dxz + dyz)/2 − dz² is +0.03, with z along the axis of Vzz. These counts move charge from anions to cations, so they compare only between sites with like neighbours, and to about 0.03 electron. A positive imbalance makes Vzz more positive, but uneven p orbitals, which aren't counted, often outweigh it.", "The gradient at Au1, Au2 and Au3 is less sure than the known error says. Those of linear gold(I) were 11 to 38% too small, and those of square-planar gold(III) up to 1.9 mm/s off, most of all where the measured one is near zero.", "At Ag, a coarser mesh of k-points may change the gradient by up to a quarter, or by 0.04 × 10²¹ V/m² where it is small.", "The remaining notes are on the crystal's structure and ground state.", "Another structure of this formula, one from Alexandria in space group R-3, lies 27 meV per atom below the crystal."]}, "run_times": {"this_property": ["r²SCAN single point with electric field gradients (7 atoms, 2,800 k-points): 40 s on 4 vCPUs (Intel Xeon).", "r²SCAN single point with electric field gradients on a coarser k-mesh as a check (7 atoms, 1,440 k-points): 61 s on 4 vCPUs (Intel Xeon).", "r²SCAN single point (7 atoms, 648 k-points): 27 s on 4 vCPUs (Intel Xeon).", "Together these used 8.5 vCPU-minutes."]}}